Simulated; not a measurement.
{"formula": "K2CO3", "space_group": "P2_1/c", "property": "effective masses", "method": {"name": "r²SCAN without spin–orbit coupling or phonons, as the bare bands' conductivity masses, averaged over each edge's carriers at 300 K", "program": "The DFT code and BoltzTraP2 26.3.1", "known_error": "We have no test on bands as narrow as its holes', whose masses depend strongly on the functional, and whose real carriers often hop as small polarons, while in our tests the electrons' masses of 12 semiconductors were 8% off HSE06's."}, "notes": ["A carrier's mass is the harmonic mean over directions.", "The distance to the next band is the least at one k-point, among the states within 0.1 eV of the edge.", "Values are capped at 50 mₑ. A heavier mass is only rough, and the interpolation's noise can make it far too light.", "Coordinates of k are in the reciprocal axes of the conventional cell.", "The remaining notes are on the crystal's structure and ground state.", "The gap in r²SCAN is typically 20 to 30% too narrow, by our tests."], "values": {"electron_mass_mₑ": 0.63, "electron_masses_by_direction_mₑ": {"at 18° from the normal to the ab plane": 0.56, "along b": 0.66, "at 18° from a": 0.68}, "electron_density_of_states_mass_mₑ": 0.62, "effective_density_of_conduction_states_at_300_K_per_cm3": 1.2e+19, "conduction_bottom_at": "Γ", "distance_to_the_next_conduction_band_eV": 1.03, "hole_mass_mₑ": 7.6, "hole_masses_by_direction_mₑ": {"at 3° from a": 4.4, "along b": 6.3, "at 3° from the normal to the ab plane": "over 50"}, "hole_density_of_states_mass_mₑ": 13, "effective_density_of_valence_states_at_300_K_per_cm3": 1.1e+21, "valence_top_at": "zone-boundary point k = (0, 0, 0.5)", "distance_to_the_next_valence_band_eV": 0.0}, "structure": {"cell": {"a": 5.636, "b": 9.784, "c": 6.839, "beta": 99.38}, "sites": [["K", "4e", 0.2362, 0.2358, 0.4698], ["K", "4e", 0.2595, 0.5824, 0.2955], ["C", "4e", 0.2524, 0.5829, 0.7483], ["O", "4e", 0.0854, 0.6377, 0.8307], ["O", "4e", 0.235, 0.0431, 0.1905], ["O", "4e", 0.4375, 0.6536, 0.7201]], "relaxed_in": "r²SCAN", "starting_structure": "a measured one from the Crystallography Open Database"}, "ground_state": {"method": "r²SCAN", "program": "dft", "energy_above_hull_meV_per_atom": 0, "magnetic_order": "none"}, "notes_on_the_results": {"notes": ["The valence band comes within 0.02 eV of its top at Γ too.", "Holes, whose edge lies at the zone-boundary point k = (0, 0, 0.5): 4.38 mₑ at 3° from a, 6.33 along b and 110 at 3° from the normal to the ab plane, with a harmonic mean of 7.59. Their band comes within 0.02 eV of that edge at Γ, where the gap counts as direct. Their density-of-states mass, with all bands and valleys, is 12.5 mₑ. Two bands meet at the edge."]}, "run_times": {"this_property": ["r²SCAN single point with band energies, 5 runs (24 atoms, 24 k-points): from 10 s (bands at 52 k-points) to 24 s (bands at 320 k-points) on 16 vCPUs (AMD EPYC), summing to 87 s.", "r²SCAN single point with band energies (24 atoms, 24 k-points, bands at 1 k-point): 13 s on 4 vCPUs (AMD EPYC).", "BoltzTraP2, band interpolation and Boltzmann transport (24 atoms, 5 bands, 459 irreducible k-points): 7 s on 4 vCPUs (AMD EPYC).", "Together these used 25 vCPU-minutes."]}}